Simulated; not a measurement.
{"formula": "Nb3Sn", "space_group": "Pm-3n", "property": "relaxed structure and ground state", "method": {"name": "r²SCAN+rVV10", "program": "dft", "spin_orbit_shift_from": {"band gap": "r²SCAN+rVV10+SOC", "formation energy": "r²SCAN+rVV10+SOC"}, "in_general": "The crystal is relaxed with density functional theory in a plane-wave PAW code, using r²SCAN+rVV10, with spin. That is r²SCAN, a meta-GGA functional, with the nonlocal rVV10 term for dispersion forces. DFT starts from a learned potential's guess (PET-MAD or PET-OMat) where that lies near the starting structure, and from the starting structure too where the guess goes far. A few collinear magnetic orders are tried wherever a moment survives, and the relaxation keeps the starting symmetry unless such an order lowers it. All this is at 0 K, for perfectly ordered crystals, without zero-point energy, spin–orbit coupling or a Hubbard U."}, "caution": "Some of these results are doubtful; see the notes after them.", "structure": {"cell": {"a": 5.289}, "sites": [["Nb", "6c", 0.25, 0, 0.5], ["Sn", "2a", 0, 0, 0]], "relaxed_in": "r²SCAN+rVV10", "starting_structure": "a measured one from the Crystallography Open Database", "before_relaxation": {"space_group": "Pm-3n", "cell": {"a": 5.289}, "sites": [["Nb", "6c", 0.25, 0, 0.5], ["Sn", "2a", 0, 0, 0]]}}, "values": {"volume_Å3_per_atom": 18.5, "density_g_per_cm3": 8.92, "formation_energy_eV_per_atom": -0.252, "cohesive_energy_eV_per_atom": 6.2, "band_gap_eV": 0.0, "formation_energy_with_spin_orbit_eV_per_atom": -0.253, "band_gap_with_spin_orbit_eV": 0.0, "magnetic_order": "ferromagnetic", "net_spin_moment_μB_per_formula_unit": 0.52, "largest_atomic_spin_moment_μB": 0.1}, "measured": ["Measured at an unlisted temperature: a = 5.289 Å (Transactions of the Metallurgical Society of AIME 230, 1494, 1964; COD 1523423). The relaxed volume is the same."], "notes_on_the_results": {"notes": ["Relaxed Nb₃Sn: space group Pm-3n, 8 atoms in the primitive cell, 18.50 Å³ per atom, 8.92 g/cm³", "Neighbours: Nb has 10 Nb (2 at 2.64 and 8 at 3.24 Å) and 4 Sn at 2.96 Å. Sn has 12 Nb at 2.96 Å [icosahedron].", "Formation energy: −0.252 eV per atom, from bcc Nb (space group Im-3m) and grey Sn (space group Fd-3m).", "Magnetism: undecided, since the lowest states are too close to rank with confidence. One has no moments, and the results here are for another, which is ferromagnetic, with a net moment of 0.52 μB per formula unit (μ₀M = 0.081 T). The moments within atomic spheres, whose radii are about 0.4 of each atom's shortest bond and so grow with it, are Nb 0.10 μB. DFT often gives a metal weak moments that the real one lacks, so these may not be real.", "This is the lowest state found from seven collinear starts. On the structure relaxed from parallel spins, rougher runs with fewer k-points give the states these energies in meV per Nb: parallel, 0; no moments, +1.5. With the full k-points, and relaxed only where that promised a gain, the best other state lies 1.9 meV per Nb higher.", "Band gap (r²SCAN+rVV10): none, so it is a metal. The density of states at the Fermi level, averaged over about 0.1 eV, is 1.37 per eV per atom. Its spin polarisation is 18%, in favour of the minority spin.", "In r²SCAN+rVV10 it is a metal with spin–orbit coupling and without it. The coupling lowers the density of states at the Fermi level by 0.01 per eV per atom, to 1.36.", "In r²SCAN+rVV10 the coupling lowers the formation energy by 0.001 eV per atom, to −0.253."]}, "run_times": {"this_calculation": ["The learned potential PET-MAD, first guess at the structure, which DFT may not use (8 atoms): 15 s on 4 vCPUs (AMD EPYC).", "r²SCAN+rVV10 single point, 7 runs (8 atoms): from 3 s (256 k-points, light settings) to 70 s (686 k-points, spin-polarised) on 4 vCPUs, summing to 2.8 min.", "r²SCAN+rVV10 single point, 3 runs (16 atoms, 128 k-points, spin-polarised, light settings): 14 to 32 s each on 16 vCPUs (AMD EPYC), summing to 74 s.", "r²SCAN+rVV10 relaxation (8 atoms, 256 k-points, spin-polarised, 5 steps): 22 s on 16 vCPUs (AMD EPYC).", "r²SCAN+rVV10 single point with band energies, 2 runs (8 atoms, 686 k-points, bands at 68 k-points, spin-polarised): 10 to 27 s each on 16 vCPUs (AMD EPYC).", "r²SCAN+rVV10 single point with density of states, 2 runs (8 atoms, 128 k-points, 1,024-point k-mesh for the density of states, spin-polarised): 18 to 19 s each on 4 vCPUs (AMD EPYC).", "r²SCAN+rVV10+SOC single point with density of states (8 atoms, 128 k-points, 1,024-point k-mesh for the density of states): 61 s on 16 vCPUs (AMD EPYC).", "Together these used 66 vCPU-minutes."]}}